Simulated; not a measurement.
{"material": "amorphous SiO₂/largely crystalline HfO₂ with an oxide layer of 50% Li and 50% Ti", "family": "dipole layers between amorphous silica and largely crystalline hafnia", "design": {"dopant": "Li", "codopant": "Ti", "share": 50}, "added_cations_1e14_per_cm2": {"Li": 3.63, "Ti": 3.63}, "method": "Learned potentials made this structure. NEP89 quenched the two films, and PET-MAD relaxed them, and then, with every mass set to 25 u, melted the middle of the stack at 5000 K, held it at 3200 K for 4.5 ps, cooled it to 1400 K in 9 ps and then to 100 K, and relaxed it. r²SCAN at 500 eV (PAW, Γ point, dipole correction) then relaxed it for up to 12 steps, towards 0.12 eV/Å. Atoms tagged 0 stayed where the potentials put them, and those tagged 2 moved as one body. The undoped stacks' and crystalline oxides' values were calculated beforehand in the DFT code, with the same PAW files. A threshold shift is the vacuum step of a blank, which is the same stack with a layer of HfO₂, less this stack's.", "check_against_measurements": "This method missed its check: for six elements, differences between mean shifts were 0.32 V off, where 0.25 was allowed and predicting no change gives 0.44. That supports a large change's direction, and not its size. The other quantities are unchecked. No measured shift was compared for Li. Measured with Ti alone, in other stacks: about +0.25 V for 1 nm of its oxide (Maeng et al., Applied Physics Letters 96, 082905, 2010).", "limits": "There is no silicon channel, gate metal or fixed charge, and the layer was put at the interface by hand. The potentials have no explicit long-range electrostatics. PET-MAD's energies favour large dipoles more than r²SCAN's do, so it probably exaggerates differences between layers. The slab's free faces can set its gap. The melt's height is fixed by an assumed volume for each oxide, which the added thickness mostly repeats.", "note": "This is one small glass. Its step scatters from glass to glass by 0.6 to 1.2 V, depending on the layer, so only the mean of many is a prediction. A state's shares are as the DFT code divides it among the atoms, and another division would give other shares.", "zero_of_the_shifts": "The blank only adds HfO₂ to HfO₂, which should shift nothing, yet its vacuum step lies 0.26 ± 0.05 V from that of the stack with no layer, for an unknown cause. So the zero of these shifts is unsure by about that much, and those from the blank were mostly more negative than the measured ones.", "threshold_shift_of_all_cells_V": {"mean": -0.652, "standard_error": 0.075, "cells": 128, "mean_from_the_stack_with_no_layer": -0.387}, "r2SCAN": {"vacuum_step_hafnia_less_silica_eV": -1.416, "slab_gap_eV": 3.419, "highest_filled_state_shares": {"O": 0.95, "Si": 0.04, "Hf": 0.0, "Ti": 0.0, "Li": 0.01}, "lowest_empty_state_shares": {"O": 0.21, "Si": 0.01, "Hf": 0.03, "Ti": 0.75, "Li": 0.0}, "threshold_shift_V": 0.448, "largest_force_left_eV_per_angstrom": 0.311, "dopants": {"Li": {"effective_coordination_number": 3.36, "oxygen_bond_angstrom": 2.02, "share_of_its_oxygens_on_Si": 0.67, "share_of_its_oxygens_on_Hf": 0.25}, "Ti": {"effective_coordination_number": 4.14, "oxygen_bond_angstrom": 1.876, "share_of_its_oxygens_on_Si": 0.45, "share_of_its_oxygens_on_Hf": 0.5}}, "Si_O_Si_bridges": 43, "oxygens_on_one_Si": 11, "O_O_bonds": 0}, "structure_from_the_learned_potentials": {"cell_angstrom": [10.5, 10.5, 28.0], "elements": "O O O Si O O Si O O Si Si Si O O Si Si O Si O Si O Si Si Si O O Si O Si O O O Si Si O O Si O O Si O O Si O O O O O O O O O O Si O Si Si O O Si O O O O O O O O Si O O O O Hf Hf O O O O O O O O Hf Hf O O Hf O O O Hf O O O O Hf Hf O O O O Hf O Hf O O O Hf O Hf Hf O O O O O Hf Hf Hf O O O Hf Hf O O Hf O Hf O O O Hf O Hf O O O O Hf O Hf O Ti O Li Li O O Ti O Ti O O Li Ti O O O Li O", "tags": "011011110011110001000010000011011101011110111101000011001110011110001010212112212221211212111111112222111222212212111221122122111222221121122211111111111111111111", "positions_angstrom": [[9.99, 1.163, 5.308], [7.458, 0.824, 10.943], [3.365, 1.14, 11.214], [6.334, 0.602, 7.098], [10.454, 8.408, 9.291], [8.901, 5.962, 12.108], [0.15, 7.445, 15.528], [2.775, 8.941, 11.538], [8.33, 4.993, 7.8], [7.31, 4.896, 9.065], [0.18, 2.907, 9.161], [5.491, 7.642, 9.778], [10.005, 0.166, 10.947], [0.398, 4.541, 9.588], [10.016, 8.405, 7.689], [2.273, 7.023, 6.918], [2.165, 5.665, 6.02], [8.924, 7.394, 12.833], [5.89, 4.426, 8.384], [10.462, 2.546, 6.097], [2.137, 4.033, 8.089], [7.879, 7.685, 5.875], [2.102, 1.77, 14.022], [8.198, 4.75, 6.184], [9.816, 9.944, 7.188], [5.176, 10.099, 6.546], [4.969, 8.501, 6.768], [7.59, 0.715, 6.079], [7.026, 10.053, 10.017], [6.676, 6.514, 9.635], [8.616, 7.689, 7.312], [5.806, 9.111, 10.497], [1.948, 5.596, 13.806], [9.734, 9.134, 10.566], [2.608, 6.528, 8.443], [7.759, 4.339, 10.455], [9.007, 10.452, 5.863], [2.023, 2.708, 12.676], [1.808, 6.363, 10.664], [8.978, 1.466, 10.999], [2.083, 0.257, 13.395], [3.49, 7.952, 6.323], [2.906, 7.295, 11.449], [9.968, 8.253, 11.935], [9.243, 2.374, 9.708], [1.103, 2.178, 15.225], [8.546, 9.016, 5.111], [10.091, 6.837, 16.924], [6.987, 0.029, 8.463], [0.841, 7.789, 6.967], [8.214, 6.169, 5.341], [1.482, 3.083, 5.736], [4.364, 6.992, 10.773], [3.23, 10.354, 12.258], [6.249, 7.796, 6.03], [5.566, 3.624, 6.985], [2.078, 5.116, 9.424], [7.412, 7.837, 13.166], [1.27, 2.112, 10.069], [2.477, 4.132, 6.504], [10.492, 2.224, 7.68], [0.708, 4.915, 13.006], [8.208, 8.959, 10.136], [2.914, 4.016, 10.505], [3.658, 1.882, 14.7], [5.664, 2.043, 7.298], [4.088, 3.887, 6.357], [4.992, 8.235, 8.357], [2.457, 2.537, 11.089], [6.736, 4.058, 5.937], [2.728, 6.758, 12.988], [9.41, 3.754, 5.754], [3.551, 0.416, 20.875], [9.07, 0.412, 18.762], [2.138, 5.673, 21.36], [5.099, 3.987, 16.839], [2.153, 7.451, 17.485], [8.759, 2.174, 22.84], [8.761, 9.17, 22.841], [2.426, 5.618, 19.249], [1.023, 0.424, 21.075], [6.274, 3.925, 21.075], [0.702, 9.174, 22.887], [6.32, 5.691, 17.424], [10.055, 0.423, 22.467], [4.954, 2.188, 18.8], [5.166, 7.469, 17.328], [2.14, 9.173, 21.36], [7.599, 3.911, 17.281], [8.76, 5.675, 22.842], [2.407, 3.927, 17.286], [9.044, 3.9, 18.746], [7.682, 2.19, 19.207], [8.868, 4.154, 14.23], [7.627, 5.769, 19.094], [9.389, 7.43, 14.457], [3.714, 7.451, 18.767], [6.473, 2.185, 17.446], [8.803, 7.418, 20.883], [3.509, 9.171, 22.833], [8.803, 0.419, 20.884], [0.701, 2.174, 22.888], [5.182, 0.389, 14.931], [2.388, 9.269, 19.195], [1.171, 5.584, 17.625], [6.275, 0.426, 21.075], [3.55, 3.92, 20.877], [1.022, 3.923, 21.072], [4.803, 7.423, 22.462], [10.186, 2.199, 18.959], [7.391, 9.174, 21.368], [2.138, 2.174, 21.36], [7.692, 9.094, 19.218], [5.949, 2.174, 22.888], [4.899, 5.585, 18.891], [1.211, 6.268, 15.149], [10.229, 9.031, 18.735], [4.802, 0.422, 22.46], [10.055, 3.923, 22.466], [1.126, 2.16, 17.427], [2.404, 2.14, 19.172], [1.024, 7.422, 21.074], [6.276, 7.425, 21.077], [3.783, 3.899, 18.741], [4.803, 3.923, 22.461], [5.95, 5.673, 22.889], [10.46, 0.445, 17.27], [6.329, 9.196, 17.62], [4.905, 9.247, 19.062], [7.39, 2.174, 21.367], [3.508, 2.171, 22.83], [3.51, 5.674, 22.832], [0.703, 5.672, 22.887], [10.055, 7.422, 22.466], [2.392, 0.385, 17.226], [9.022, 7.37, 18.719], [3.552, 7.419, 20.875], [5.018, 0.315, 17.01], [10.407, 3.908, 17.131], [8.8, 3.922, 20.884], [7.39, 5.674, 21.369], [5.949, 9.176, 22.888], [3.735, 0.424, 18.758], [5.593, 4.023, 13.751], [9.508, 4.208, 12.666], [6.301, 1.952, 15.332], [6.917, 5.617, 11.509], [10.233, 3.529, 15.298], [0.731, 8.9, 15.768], [7.715, 7.629, 17.052], [4.498, 3.668, 14.948], [7.591, 0.427, 17.381], [7.266, 7.631, 15.057], [9.275, 2.382, 12.29], [4.595, 10.23, 13.147], [10.403, 6.126, 10.643], [1.187, 9.433, 17.519], [6.478, 6.127, 15.357], [6.294, 9.185, 15.406], [3.003, 4.619, 14.51], [7.21, 3.386, 14.427], [10.214, 5.648, 19.068]]}, "structure_after_r2SCAN": {"cell_angstrom": [10.5, 10.5, 28.0], "elements": "O O O Si O O Si O O Si Si Si O O Si Si O Si O Si O Si Si Si O O Si O Si O O O Si Si O O Si O O Si O O Si O O O O O O O O O O Si O Si Si O O Si O O O O O O O O Si O O O O Hf Hf O O O O O O O O Hf Hf O O Hf O O O Hf O O O O Hf Hf O O O O Hf O Hf O O O Hf O Hf Hf O O O O O Hf Hf Hf O O O Hf Hf O O Hf O Hf O O O Hf O Hf O O O O Hf O Hf O Ti O Li Li O O Ti O Ti O O Li Ti O O O Li O", "tags": "011011110011110001000010000011011101011110111101000011001110011110001010212112212221211212111111112222111222212212111221122122111222221121122211111111111111111111", "positions_angstrom": [[9.99, 1.163, 5.308], [7.435, 0.846, 10.897], [3.435, 1.114, 10.885], [6.334, 0.602, 7.098], [10.5, 8.403, 9.28], [9.331, 6.253, 11.435], [0.113, 7.407, 15.096], [2.763, 8.911, 11.226], [8.33, 4.993, 7.8], [7.31, 4.896, 9.065], [0.209, 2.972, 9.105], [5.552, 7.604, 9.741], [10.021, 0.34, 10.735], [0.419, 4.587, 9.542], [10.016, 8.405, 7.689], [2.273, 7.023, 6.918], [2.165, 5.665, 6.02], [8.993, 7.435, 12.442], [5.89, 4.426, 8.384], [10.462, 2.546, 6.097], [2.137, 4.033, 8.089], [7.879, 7.685, 5.875], [2.133, 1.727, 13.687], [8.198, 4.75, 6.184], [9.816, 9.944, 7.188], [5.176, 10.099, 6.546], [4.969, 8.501, 6.768], [7.59, 0.715, 6.079], [7.037, 10.044, 9.997], [6.722, 6.501, 9.507], [8.616, 7.689, 7.312], [5.874, 9.049, 10.489], [1.89, 5.488, 13.484], [9.792, 9.284, 10.486], [2.608, 6.528, 8.443], [7.73, 4.396, 10.53], [9.007, 10.452, 5.863], [2.117, 2.7, 12.395], [1.835, 6.32, 10.597], [8.929, 1.548, 10.943], [2.094, 0.229, 13.036], [3.49, 7.952, 6.323], [2.935, 7.282, 11.315], [9.984, 8.607, 11.939], [9.261, 2.569, 9.739], [1.057, 2.164, 14.789], [8.546, 9.016, 5.111], [10.04, 6.866, 16.5], [6.987, 0.029, 8.463], [0.841, 7.789, 6.967], [8.214, 6.169, 5.341], [1.482, 3.083, 5.736], [4.432, 6.923, 10.742], [3.238, 10.326, 11.912], [6.249, 7.796, 6.03], [5.566, 3.624, 6.985], [2.124, 5.118, 9.388], [7.412, 7.626, 12.693], [1.325, 2.136, 9.904], [2.477, 4.132, 6.504], [10.492, 2.224, 7.68], [0.617, 4.743, 12.811], [8.28, 9.021, 10.046], [3.038, 4.032, 10.364], [3.686, 1.855, 14.333], [5.664, 2.043, 7.298], [4.088, 3.887, 6.357], [4.992, 8.235, 8.357], [2.565, 2.529, 10.847], [6.736, 4.058, 5.937], [2.663, 6.783, 12.844], [9.41, 3.754, 5.754], [3.505, 0.392, 20.341], [9.019, 0.385, 18.221], [2.092, 5.649, 20.826], [5.052, 3.934, 16.317], [2.087, 7.443, 16.998], [8.713, 2.15, 22.306], [8.715, 9.146, 22.307], [2.388, 5.596, 18.728], [0.977, 0.4, 20.541], [6.228, 3.901, 20.541], [0.656, 9.15, 22.353], [6.251, 5.664, 16.912], [10.009, 0.399, 21.933], [4.906, 2.16, 18.266], [5.084, 7.453, 16.816], [2.094, 9.149, 20.826], [7.54, 3.911, 16.764], [8.714, 5.651, 22.308], [2.336, 3.907, 16.784], [8.99, 3.894, 18.209], [7.623, 2.17, 18.67], [8.501, 4.6, 13.455], [7.571, 5.741, 18.588], [9.326, 7.315, 14.085], [3.651, 7.432, 18.24], [6.437, 2.18, 16.924], [8.757, 7.394, 20.348], [3.463, 9.147, 22.299], [8.757, 0.395, 20.35], [0.655, 2.15, 22.354], [5.226, 0.36, 14.482], [2.331, 9.259, 18.672], [1.106, 5.555, 17.135], [6.229, 0.402, 20.54], [3.504, 3.896, 20.343], [0.976, 3.899, 20.538], [4.757, 7.399, 21.928], [10.117, 2.189, 18.423], [7.345, 9.15, 20.834], [2.092, 2.15, 20.825], [7.638, 9.057, 18.678], [5.903, 2.15, 22.354], [4.849, 5.552, 18.364], [1.148, 6.162, 14.829], [10.165, 9.015, 18.226], [4.756, 0.398, 21.926], [10.009, 3.899, 21.932], [1.047, 2.155, 16.9], [2.353, 2.113, 18.644], [0.978, 7.398, 20.54], [6.23, 7.401, 20.542], [3.725, 3.864, 18.209], [4.757, 3.899, 21.927], [5.904, 5.649, 22.355], [10.408, 0.415, 16.753], [6.278, 9.146, 17.102], [4.856, 9.233, 18.542], [7.344, 2.15, 20.832], [3.462, 2.147, 22.296], [3.464, 5.65, 22.298], [0.657, 5.648, 22.352], [10.009, 7.398, 21.932], [2.341, 0.357, 16.696], [8.959, 7.339, 18.217], [3.506, 7.395, 20.341], [4.985, 0.282, 16.499], [10.321, 3.915, 16.571], [8.754, 3.898, 20.35], [7.344, 5.65, 20.834], [5.903, 9.152, 22.354], [3.683, 0.409, 18.223], [5.601, 3.931, 13.072], [9.322, 4.398, 12.001], [6.318, 1.962, 14.784], [6.308, 5.244, 11.785], [10.208, 3.725, 14.545], [0.715, 8.861, 15.249], [7.614, 7.5, 16.545], [4.596, 3.628, 14.404], [7.54, 0.399, 16.849], [7.166, 7.509, 14.56], [9.064, 2.423, 12.279], [4.604, 10.159, 12.757], [10.52, 6.458, 10.058], [1.135, 9.409, 17.016], [6.243, 6.075, 14.835], [6.311, 9.136, 14.903], [3.059, 4.571, 14.115], [7.312, 2.996, 13.4], [10.16, 5.608, 18.583]]}, "run_times": ["melt and quench of 2 cells with the learned potential PET-MAD, 64 runs (162 atoms): 2,114 to 5,623 s each on 4 vCPUs (AMD EPYC, Intel Xeon).", "r²SCAN relaxation, 128 runs (162 atoms): 72 to 1,006 s each on 16 vCPUs (AMD EPYC, Intel Xeon).", "HSE06 single point, 4 runs (162 atoms): 407 to 1,090 s each on 16 vCPUs (AMD EPYC, Intel Xeon)."]}